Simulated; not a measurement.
{"formula": "BiHgN", "space_group": "P-1", "property": "band gap", "method": {"name": "HSE06, without phonons or spin–orbit coupling, but for the values that name the coupling", "program": "dft", "known_error": "In our tests HSE06 closed several narrow gaps, of up to 0.3 eV, and an optical one of 0.75 eV. A zero can also be false where the real crystal has a lower symmetry."}, "notes": ["The calculation keeps the crystal's symmetry, so it could miss a gap that needs orbitals or charges to order, or atoms to pair."], "caution": "The crystal's structure or ground state is in some doubt; see the notes after the results.", "structure": {"cell": {"a": 3.345, "b": 9.539, "c": 11.54, "alpha": 80.81, "beta": 92.31, "gamma": 84.49}, "sites": [["Bi", "2i", -0.2078, 0.3354, 0.2781], ["Bi", "2i", 0.3312, 0.3454, 0.7722], ["Hg", "2i", 0.1153, 0.3407, 0.5223], ["Hg", "2i", 0.247, 0.3544, 0.035], ["N", "2i", 0.0224, 0.9971, 0.0477], ["N", "2i", 0.4781, 0.0031, 0.4523]], "relaxed_in": "r²SCAN+rVV10", "starting_structure": "a calculated one from the Alexandria database"}, "values": {"band_gap_eV": 0.0, "band_gap_with_spin_orbit_eV": 0.0}, "ground_state": {"method": "r²SCAN+rVV10", "program": "dft", "energy_above_hull_meV_per_atom": 128, "band_gap_eV": 0.0, "band_gap_with_spin_orbit_eV": 0.0, "magnetic_order": "none"}, "notes_on_the_results": {"notes": ["When HSE06 is made self-consistent with spin–orbit coupling, there is still no gap.", "The remaining notes are on the crystal's structure and ground state.", "The crystal's relaxation moved far from the starting structure.", "Spin–orbit coupling takes the ground state's density of states at the Fermi level from 0.17 to 0.26 per eV per atom."]}, "run_times": {"this_property": ["HSE06 single point with band energies (12 atoms, 48 k-points, bands at 14 k-points): 4.0 min on 32 vCPUs (AMD EPYC).", "r²SCAN+SOC single point with band energies (12 atoms, 84 k-points, with a search for the band edges over many further k-points): 80 s on 16 vCPUs (AMD EPYC).", "HSE06+SOC single point with band energies (12 atoms, 48 k-points, bands at 4 k-points): 3.4 h on 16 vCPUs (AMD EPYC).", "r²SCAN single point (12 atoms, 24 k-points): 13 s on 4 vCPUs (AMD EPYC).", "r²SCAN single point (12 atoms, 288 k-points): 26 s on 16 vCPUs (AMD EPYC).", "r²SCAN single point with band energies (12 atoms, 144 k-points, bands at 379 k-points): 49 s on 16 vCPUs (AMD EPYC).", "Together these used 57 vCPU-hours."]}}